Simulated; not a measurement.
{"formula": "Ba5ZnGa2", "space_group": "I4/mcm", "property": "orbital make-up of the electronic states", "method": {"name": "r²SCAN, with Löwdin's projections of the states", "program": "our DFT code", "known_error": "In our tests on 61 crystals, our DFT code and VASP agreed within 0.05 eV on a centre and 1 point on a share nine times in ten, but another choice of orbitals often changes a share by 10 to 60% of itself, and typically moves a centre by 0.1 eV, or by 0.3 for an early metal's d and 0.7 for a metal's p."}, "notes": ["Our DFT code projects the states on free atoms' orbitals, made orthogonal by Löwdin's method, and our own script averages over energy, so counts and shares are approximate.", "The remaining notes are on the crystal's structure and ground state.", "r²SCAN can give a metal moments that are too large, or that the real one lacks, and can choose the wrong order."], "structure": {"cell": {"a": 8.679, "c": 17.578}, "sites": [["Ba", "4c", 0, 0, 0], ["Ba", "16l", 0.1798, 0.6798, 0.1431], ["Zn", "4a", 0, 0, 0.25], ["Ga", "8h", 0.3992, 0.8992, 0]], "relaxed_in": "r²SCAN", "starting_structure": "a calculated one from the Alexandria database"}, "values": {"filled_shells": null, "shares_at_the_fermi_level_percent": null}, "ground_state": {"method": "r²SCAN", "program": "our DFT code", "energy_above_hull_meV_per_atom": 31, "magnetic_order": "ferromagnetic"}, "notes_on_the_results": {"notes": ["A run for this analysis departs from the ground state's: a moment differs by 0.83 μB. So one of the two isn't converged, or they are in different states. For that reason its figures, which follow, don't count as the crystal's values. Filled states per atom, of the shells that this analysis covers, with their centre, and in brackets their mean energies around the 10% and the 90% mark: Ba 5p, 6.0 electrons at −14.39 eV (−14.72 to −14.16); Zn 3d, 10.0 electrons at −7.09 eV (−7.12 to −7.04); Ga 4s, 1.5 electrons at −5.60 eV (−6.86 to −3.27); Ga 4p, 3.1 electrons at −1.15 eV (−5.41 to −0.19). Energies are from the Fermi level, and states are counted down to −17 eV. A shell may have gaps between its marks, and a little weight in a distant band can pull either one far out.", "A run for this analysis departs from the ground state's: a moment differs by 0.83 μB. So one of the two isn't converged, or they are in different states. For that reason its figures, which follow, don't count as the crystal's values. States at the Fermi level, per eV and per atom of each element: Ba 5d 0.601, Zn 3d 0.002, Ga 4s 0.010 and Ga 4p 0.530. So the states there are 61% Ba 5d, 21% Ga 4p and 18% in other orbitals. The d shell of Ba is wide enough to take in part of its neighbours' states, so its share can be too high. All the states, of both spins, per eV and atom: 0.620 at the Fermi level. Below it they average 1.062 over 0.3 eV and 0.859 over 1.5 eV, and above it 1.419 and 1.188. Averaged over about 0.1 eV, the curve that gives those means has 1.309 at its own Fermi level, so the figures at the Fermi level depend much on how the states are smeared and sampled. Within 1.5 eV of the Fermi level, and averaged over about 0.1 eV, that density is highest (1.67) at +1.10 eV. It is lowest (0.45) at −1.10 eV."]}, "run_times": {"this_property": ["Our DFT code, r²SCAN single point with density of states, 8 runs (16 atoms, 9×9×9 k-mesh for the density of states, spin-polarised): from 2.2 min (5×5×5 k-mesh) to 5.0 min (7×7×7 k-mesh) on 16 vCPUs, summing to 30 min.", "Of these, the runs added for the analysis of the shells (methods run: r²SCAN) used 4.0 vCPU-hours.", "Of these, the runs added for the analysis of the Fermi level (methods run: r²SCAN) used 4.0 vCPU-hours.", "A calculation may also rest on runs that weren't added for it."]}}